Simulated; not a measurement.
{"formula": "BaRhIrGa2", "space_group": "P4/nmm", "property": "optical response and colour of a metal", "method": {"name": "r²SCAN", "program": "dft", "known_error": "In our tests on 21 metals, its reflectance near 633 nm missed the measured one by 4 percentage points in the median, but by 19 to 28 in copper, TiN and AuAl₂, and in an earlier test by 38 in VN."}, "notes": ["The spectrum is that of independent particles, without local fields or spin–orbit coupling. The free electrons' damping isn't calculated, but taken as 0.1 eV. The transitions between bands are smeared by 0.1 eV, and their lifetimes, which would smooth peaks and dips, are left out.", "A reflectance is a flat surface's at normal incidence, and the colour is that of its mirror reflection in daylight. They and ε are means over polarisations. The film is free-standing and has that mean ε, and the sunlight is AM1.5G. The sphere is far smaller than the wavelength, and a value for a range is a mean over photon energy. The dip is the lowest clear local minimum from 390 to 750 nm, and its place is only rough.", "The lowest plasmon is taken as the first energy at which ε₁ rises through zero with an ε₂ under 2, or under 5 if that zero is sharp. The strongest peak of energy loss can lie far higher. Over 8 eV ε₁ often grazes zero, so the plasmon can be many eV wide, and another zero could have counted. Its energy hasn't been tested against measurement."], "structure": {"origin_choice": 2, "cell": {"a": 4.429, "c": 10.251}, "sites": [["Ba", "2c", 0.25, 0.25, 0.2414], ["Rh", "2a", 0.75, 0.25, 0], ["Ir", "2c", 0.25, 0.25, 0.623], ["Ga", "2b", 0.75, 0.25, 0.5], ["Ga", "2c", 0.25, 0.25, 0.8829]], "relaxed_in": "r²SCAN", "starting_structure": "a calculated one from the Open Quantum Materials Database"}, "values": {"unscreened_plasma_energy_of_free_electrons_eV": 3.49, "least_unscreened_plasma_energy_over_polarisations_eV": 2.64, "polarisation_of_plasmon_and_onset": "across c", "lowest_plasmon_eV": 11.77, "interband_onset_eV": null, "reflectance_percent": {"450 nm": 57, "550 nm": 55, "633 nm": 54, "650 nm": 55}, "permittivity_at_633_nm": {"ε1": -0.63, "ε2": 20}, "dip_in_reflectance": {"wavelength_nm": 610, "reflectance_percent": 53}, "interband_ε2": {"0.5 eV": 51, "0.75 eV": 28, "1 eV": 30, "1.25 eV": 28, "1.5 eV": 29, "2 eV": 20, "3 eV": 11, "5 eV": 5.3}, "plasmonic_quality_−ε1/ε2_at_633_nm": 0.03, "colour_CIELAB": {"L*": 79, "a*": -1, "b*": -2, "C*": 2}, "sunlight_absorbed_by_an_opaque_piece_percent": 42, "daylight_through_a_10_nm_film_percent": 22, "width_of_hyperbolic_range_eV": 0.0, "absorption_of_a_small_sphere_in_water_um2_per_um3": {"400 to 700 nm": 16, "700 to 1350 nm": 4.9}, "mean_interband_ε2_from_800_to_2500_nm": 31}, "ground_state": {"method": "r²SCAN", "program": "dft", "energy_above_hull_meV_per_atom": 97, "magnetic_order": "none"}, "notes_on_the_results": {"notes": ["The free electrons' plasma energy is 3.49 eV (3.8 across c and 2.6 along c). The plasmon is given for light polarised across c, where the crystal conducts best. That polarisation's ε₁ first rises through zero at 0.86 eV, but with an ε₂ of 25 that is too damped to count as a plasmon. The lowest zero that is sharp, or has little loss, is the plasmon at 11.77 eV.", "For light polarised across c, the ε₂ of the transitions between bands is already over 1 at 0.3 eV, the lowest energy that is looked at, so no onset is given. A clear window, in which it stays under 1 just above the plasmon, is looked for only where the plasmon lies under 5 eV.", "At 633 nm, by axis, ε is −1.1 + 20i across c and 0.27 + 19i along c.", "The absorption of a small sphere of it in water has no strong, clear peak between 0.5 and 5 eV, but rises to 96 μm² per μm³ by 5 eV. The sphere's plasmon needs ε₁ near −3.5 and a small ε₂.", "From 0.45 eV to 0.86 eV, ε₁ is negative for one polarisation and positive for another, and that is the widest of several such stretches. But to count as hyperbolic it has to be larger in size than ε₂ in both, and no such range is 0.05 eV wide. Within that stretch it comes nearest at 0.81 eV, where ε is −4.7 + 25i across c and 5.8 + 38i along c."]}, "run_times": {"this_property": ["r²SCAN single point with independent-particle optics (10 atoms, 294 k-points, 147-point k-mesh for the optics, 162 bands, k·p interpolation between the k-points): 88 s on 4 vCPUs (Intel Xeon)."]}}